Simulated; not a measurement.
{"formula": "Mg5Pd4Sn", "space_group": "P4/mmm", "property": "plasma frequency and Fermi velocity", "method": {"name": "r²SCAN", "program": "The DFT code and BoltzTraP2 26.3.1", "known_error": "In our tests on 28 metals, its plasma frequencies missed the measured ones by 13% in the median and were mostly too high, most of all in the magnets Fe and FeSn, at 1.7 and 2.6 times the measured."}, "notes": ["BoltzTraP2 interpolated the bands from 5115 irreducible k-points. The sums over the Fermi surface are at 300 K, without spin–orbit coupling. The plasma frequency is Drude's, unscreened. All electrons are taken to have one mean free path λ, which isn't calculated. Correlations that make electrons heavier are left out."], "values": {"plasma_frequency_eV": 6.35, "rms_fermi_velocity_1e5_m_per_s": 8.79, "resistivity_times_mean_free_path_1e-16_ohm_m2": 12.1, "lowest_plasma_frequency_eV": 5.69, "highest_plasma_frequency_eV": 6.66, "resistivity_times_mean_free_path_along_best_axis_1e-16_ohm_m2": 10.6, "resistivity_times_mean_free_path_along_worst_axis_1e-16_ohm_m2": 17.0}, "structure": {"cell": {"a": 3.127, "c": 17.622}, "sites": [["Mg", "1a", 0, 0, 0], ["Mg", "2g", 0, 0, 0.1819], ["Mg", "2g", 0, 0, 0.3646], ["Pd", "2h", 0.5, 0.5, 0.0902], ["Pd", "2h", 0.5, 0.5, 0.2739], ["Sn", "1d", 0.5, 0.5, 0.5]], "relaxed_in": "r²SCAN", "starting_structure": "a calculated one from the Alexandria database"}, "ground_state": {"method": "r²SCAN", "program": "dft", "energy_above_hull_meV_per_atom": 23, "magnetic_order": "none"}, "notes_on_the_results": {"notes": ["The plasma frequency is 6.66 eV in the ab plane and 5.69 along c, with a root mean square of 6.35. On their own k-mesh, these sums have 0.34 states per eV and atom at the Fermi level.", "The resistivity times λ is 10.6 × 10⁻¹⁶ Ω m² in the ab plane and 17.0 along c, with a harmonic mean of 12.1."]}, "run_times": {"this_property": ["r²SCAN single point with band energies (10 atoms, 324 k-points, bands at 63 k-points): 15 s on 4 vCPUs (AMD EPYC).", "r²SCAN single point with band energies, 14 runs (10 atoms, 324 k-points): from 12 s (bands at 144 k-points) to 28 s (bands at 1,278 k-points) on 16 vCPUs (AMD EPYC), summing to 4.7 min.", "BoltzTraP2, band interpolation and Boltzmann transport, 5 runs (10 atoms): from 12 s (9 bands, 144 irreducible k-points) to 34 s (9 bands, 1,936 irreducible k-points) on 4 vCPUs (AMD EPYC), summing to 99 s.", "BoltzTraP2, band interpolation and Boltzmann transport (10 atoms, 9 bands, 5,115 irreducible k-points): 2.5 min on 32 vCPUs (AMD EPYC).", "Together these used 2.7 vCPU-hours."]}}